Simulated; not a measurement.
{"formula": "KNa2AuO2", "space_group": "Pnnm", "property": "lattice thermal conductivity", "of": {"temperature_K": 600}, "method": {"name": "the phonons' Boltzmann equation with three-phonon, four-phonon and isotope scattering, and wave-like tunnelling between branches, on forces from r²SCAN", "program": "The DFT code, phono3py 4.13 and FourPhonon 1.3, with our own scripts for the force constants", "known_error": "In our tests near 300 K, some in PBEsol, crystals that were too anharmonic for this method or had imaginary modes came out at 0.3 to 4 times the measured value."}, "notes": ["Wavevectors q are in the reciprocal axes of the conventional cell.", "The values leave out spin–orbit coupling.", "The remaining notes are on the crystal's structure and ground state.", "In our tests on compounds of Rh, Ir, Pd, Pt or Au with oxygen or a halogen, the gap in r²SCAN was typically 30 to 50% narrower than HSE06's, which may itself be too wide.", "With spin–orbit coupling a gap in r²SCAN is usually too narrow, so it needn't be nearer the real one than the gap without."], "caution": "Some of these results are doubtful; see the notes after them.", "values": {"conductivity_W_per_m_K": null}, "structure": {"cell": {"a": 5.476, "b": 10.006, "c": 3.914}, "sites": [["K", "2a", 0, 0, 0], ["Na", "4g", 0.4104, 0.2304, 0], ["Au", "2c", 0, 0.5, 0], ["O", "4g", 0.249, 0.6477, 0]], "relaxed_in": "r²SCAN", "starting_structure": "a measured one from the Crystallography Open Database"}, "ground_state": {"method": "r²SCAN", "program": "dft", "energy_above_hull_meV_per_atom": 0, "magnetic_order": "none"}, "notes_on_the_results": {"notes": ["The conductivity isn't settled, since in displacements as large as thermal motion's at 600 K the cubic forces are 34.8% of the harmonic ones, and we trust force constants of the lattice at rest only up to 30%. The fitted force constants give no imaginary phonon.", "Its phonons' widths are on average 8.1% of their frequencies, where we trust this perturbation theory only up to 8%. The solution itself came to 1.20 W/(m K), as a mean over directions. That and the figures below may be far off, and count as no values. In our tests, crystals that were too anharmonic mostly came out at 0.4 to 0.9 times their measured conductivities, but CuI at 4 times. The force constants were fitted to the forces in 118 randomly displaced supercells, with Born charges found by perturbation theory with r²SCAN.", "By direction, the solution came to 1.23 W/(m K) along a, 1.09 along b and 1.29 along c.", "The heat capacity is 2.24 MJ/(m³ K). In displacements as large as classical thermal motion's, the cubic forces are 35% of the harmonic ones. The strongest bonds set that figure, which says little of a loosely held atom. Over all the modes, most of which carry little heat, the phonons' widths are on average 8.1% of their frequencies. Four-phonon collisions make 17% of the scattering of those that carry the heat.", "Half of the heat is carried by phonons below 45 cm⁻¹, and nine tenths below 193, in a spectrum that reaches 635 and whose widest gap runs from 392 to 546. Half is carried by free paths of over 5.8 nm, in modes that hold 1.6% of the heat capacity. Half is carried by phonons that are faster than 1.8 km/s, and half by those that live longer than 3.6 ps. These medians follow whichever modes still carry the heat, so more scattering can raise them.", "By frequency, in steps of 25 cm⁻¹ from zero, the shares of the heat are 24, 33, 15, 4, 3, 4, 4, 3, 3 and 3%, with 4% above 250. By branch, counted from the lowest at each wavevector, the first 6 carry 25, 19, 19, 5, 3 and 3%, and the other 30 together 27%.", "These are the 8 modes with the largest shares of the heat on this mesh of 825 wavevectors, each with its number of equivalent wavevectors, its frequency, speed and lifetime, and their joint share: branch 1 at q = (1/11, 0, 1/15), ×4, 15 cm⁻¹, 1.9 km/s, 39 ps, 2.2%; branch 3 at q = (0, 0, 1/15), ×2, 21 cm⁻¹, 3.6 km/s, 17 ps, 1.9%; branch 3 at q = (1/11, 0, 0), ×2, 19 cm⁻¹, 3.4 km/s, 18 ps, 1.8%; branch 2 at q = (0, 1/5, 0), ×2, 19 cm⁻¹, 2.7 km/s, 23 ps, 1.8%; branch 1 at q = (0, 1/5, 1/15), ×4, 14 cm⁻¹, 1.5 km/s, 38 ps, 1.5%; branch 2 at q = (1/11, 1/5, 1/15), ×8, 23 cm⁻¹, 2.2 km/s, 11 ps, 1.5%; branch 1 at q = (1/11, 1/5, 1/15), ×8, 17 cm⁻¹, 1.9 km/s, 15 ps, 1.5%; branch 3 at q = (1/11, 1/5, 1/15), ×8, 38 cm⁻¹, 3.1 km/s, 4.6 ps, 1.3%. The modes nearest Γ also stand for the longer waves that the mesh misses, so their shares, and those of the lowest frequencies, depend on the mesh. The four-phonon rates are sampled at random, so the lifetime and share of a mode that is scattered mostly that way can be far off.", "It would be 18% higher without four-phonon scattering, the same with one isotope of each element, and 1% lower by relaxation times, which treat every collision as resisting the flow. Tunnelling between modes gives 23% of it, or 0.28 W/(m K), which is left out of the shares of the heat above. Our own correction for the longest sound waves, which phono3py's mesh samples poorly, gives 8% of the conductivity. In grains of 100 nm, whose walls scatter every phonon, it is 1.08 W/(m K), or 90% as much. That includes 0.28 W/(m K) of tunnelling, which was calculated again with the walls' scattering added to the modes' widths. Of the heat in those grains, tunnelling aside, half is carried below 49 cm⁻¹ and nine tenths below 204, and the lowest three branches carry 58%. With tunnelling, the conductivity within such a grain is 1.11 W/(m K) along a, 0.98 along b and 1.17 along c. Tunnelling isn't calculated again for the mean values without four-phonon scattering and with one isotope of each element, but is held at 0.28 W/(m K).", "By the fitted force constants, the lowest optical mode at Γ is 53 cm⁻¹, with 60% of its kinetic energy on Au and 34% on K; and the lowest mode of the waves that double the cell, at q = (0, 1/2, 0), is 37 cm⁻¹, moving the atoms mostly along c, with 67% of its kinetic energy on Au, 13% on Na and 10% on K. Under 40 cm⁻¹ the fit can be off by tens of cm⁻¹, and can hide a weak instability. A mode can be low because its atoms are heavy, so these shares needn't show which atom is held most loosely.", "At 600 K its phonons are strongly damped. Heat then also shifts their frequencies, which is left out, and can change the value by a third or more.", "A separate calculation of its harmonic spectrum, by frozen waves, found no imaginary mode at its own wavevectors."]}, "run_times": {"this_property": ["Drawing of randomly displaced supercells: 1 s on 4 vCPUs (AMD EPYC).", "r²SCAN single point, 42 runs: from 13 s (36 atoms, 6 k-points) to 24 s (36 atoms, 12 k-points) on 4 vCPUs (AMD EPYC), summing to 13 min.", "r²SCAN single point, 80 runs: from 8 s (60 atoms, 4 k-points) to 19 s (60 atoms, 10 k-points) on 16 vCPUs (AMD EPYC), summing to 17 min.", "r²SCAN DFPT permittivity and Born charges with their ground state (12 atoms, 105 k-points, further k-points of its own for the field's response): 19 s on 16 vCPUs (AMD EPYC).", "phono3py and FourPhonon, phonon Boltzmann transport with three-phonon scattering and randomly sampled four-phonon processes, after a fit of force constants to given forces (12 atoms, 825 three-phonon q-points): 4.2 min on 16 vCPUs (AMD EPYC).", "Together these used 6.5 vCPU-hours."]}}